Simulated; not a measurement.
{"formula": "MnFe2SnC", "space_group": "C2/m", "property": "magnetic moments under pressure", "method": {"name": "r²SCAN, from cells of slightly less and more volume with the shape and atoms relaxed, at 0 K", "program": "dft", "known_error": "In our tests of r²SCAN on three strongly magnetic metals, the net moment's fall with pressure was within 12% of the measured one in two of them, but three times too small in YFe₂, and in 29 crystals whose d ln m/d ln V was 1 or more, another meta-GGA found no magnetic order in half, and typically differed by a factor of two in the rest."}, "notes": ["The values leave out spin–orbit coupling.", "The remaining notes are on the crystal's structure and ground state.", "r²SCAN puts the magnetic metals Cr, Fe and Co too low in energy beside many of their compounds, so one that has been made can seem unstable, most of all where that element is among its competing phases. r²SCAN puts grey tin, the reference for Sn, about 0.1 eV per atom too far below white tin, the metal (against the real difference in Mehl et al., arXiv:2010.07168). So a metal's formation energy can be about 0.1 eV too high for each Sn atom, as our fit to measured intermetallics also finds, with a wide scatter. That changes its energy above the hull only where elemental Sn is a competing phase.", "r²SCAN can give a metal moments that are too large, or that the real one lacks, and can choose the wrong order."], "values": {"log_moment_slope_with_log_volume": 1.04, "hydrostatic_bulk_modulus_GPa": 129}, "structure": {"cell": {"a": 5.652, "b": 5.543, "c": 4.038, "beta": 93.14}, "sites": [["Mn", "2a", 0, 0, 0], ["Fe", "4f", 0.25, 0.25, 0.5], ["Sn", "2b", 0, 0.5, 0], ["C", "2c", 0, 0, 0.5]], "relaxed_in": "r²SCAN", "starting_structure": "a calculated one from the Alexandria database"}, "ground_state": {"method": "r²SCAN", "program": "dft", "energy_above_hull_meV_per_atom": 90, "magnetic_order": "antiferromagnetic"}, "notes_on_the_results": {"notes": ["With 2% less and more volume (steps of 0.02 in ln V), and the shape and atoms relaxed, in the same magnetic order, the pressure changes by +2.71 and −2.46 GPa, which is a bulk modulus of 129 GPa. Each 1% of volume changes a by 0.34%, b by 0.28% and c by 0.38%, and the angles too.", "The integral of the spin density's size, which is 1.76 μB per atom, changes by −2.11% when squeezed and by +2.06% when stretched, so d ln m/d ln V is 1.04.", "The remaining notes are on the crystal's structure and ground state.", "The crystal's relaxation began in space group P4/mmm with 5 atoms in the primitive cell, and didn't keep that symmetry."]}, "run_times": {"this_property": ["r²SCAN relaxation in a fixed cell, 7 runs (10 atoms, 9×9×9 k-mesh, spin-polarised, 1 step): 22 to 51 s each on 16 vCPUs (Intel Xeon), summing to 4.3 min."]}}